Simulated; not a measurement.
{"formula": "ErSeI", "space_group": "Pmmn", "property": "one free layer's structure and bands, and the energy to peel it off the crystal", "method": {"name": "r²SCAN+rVV10, with HSE06 for the gap that is marked so", "program": "our DFT code", "known_error": "In our tests its exfoliation energies lay within the wide scatter of measurements for three crystals and 35% under the one measurement for a fourth, the gaps of 11 monolayers were on average a fifth narrower than tunnelling spectra give on a substrate (which itself narrows them), and the ionisation energies of three dichalcogenides were within 0.15 eV of the usual values on a substrate, so that with the narrow gaps their affinities came out 0.4 to 0.6 eV too large, while wide-gap BN's ionisation energy was 1.5 eV too small. Those tests were all without HSE06."}, "notes": ["The band edges leave out the 4f levels of Er, which may really lie in the gap and set the ionisation energy or the affinity.", "The layer's values leave out spin–orbit coupling, which can narrow a gap by several tenths of an eV, and move its edges, where they have I states.", "The shortest contact between the crystal's layers is I–I.", "The layer was relaxed with about 14 Å of vacuum between its images, keeping its symmetry, and wasn't tested for distortions or unstable vibrations. Its cell is converged to about 0.3% by its stress, with any steps made between relaxations in fixed cells.", "The space group and the ground state are the bulk crystal's, as are the sizes of the errors in the later notes, though their warnings about the method hold for the layer too.", "The remaining notes are on the crystal's structure and ground state.", "Er is calculated as trivalent, with its 4f electrons held in the core, so their moment and levels are left out. Its PAW file is pslibrary's, regenerated with an added f projector that was set by agreement with VASP.", "The gap in r²SCAN+rVV10 is usually too narrow, but the 4f levels that are left out, above all Pr's and Tb's, can really lie inside a wide gap, and make the real one narrower still.", "With spin–orbit coupling a gap in r²SCAN+rVV10 is usually too narrow, so it needn't be nearer the real one than the gap without.", "The ground state's values with spin–orbit coupling are our DFT code's without it, plus the changes that VASP finds in r²SCAN, since our DFT code can't add it with our PAW files that hold 4f electrons in the core."], "caution": "Some of these results are doubtful; see the notes after them.", "structure": {"free_layer": {"layer_group_in_its_standard_setting": "pmmn", "cell": {"a": 4.154, "b": 5.55, "gamma": 90.0}, "columns": ["element", "x", "y", "height_Å"], "atoms": [["Er", 0.75, 0.75, -1.124], ["Er", 0.25, 0.25, 1.124], ["Se", 0.75, 0.25, -0.791], ["Se", 0.25, 0.75, 0.791], ["I", 0.25, 0.75, -3.288], ["I", 0.75, 0.25, 3.288]], "relaxed_in": "r²SCAN+rVV10"}, "bulk_crystal": {"origin_choice": 2, "cell": {"a": 4.162, "b": 5.569, "c": 8.831}, "sites": [["Er", "2a", 0.25, 0.25, 0.1246], ["Se", "2b", 0.25, 0.75, 0.0919], ["I", "2b", 0.25, 0.75, 0.6314]], "relaxed_in": "r²SCAN+rVV10", "starting_structure": "a calculated one from the Materials Project"}}, "values": {"exfoliation_energy_meV_per_Å2": 12.7, "exfoliation_energy_meV_per_atom": 49, "layer_band_gap_eV": 2.74, "layer_gap_is_direct": true, "layer_valence_top_at": "Γ", "layer_conduction_bottom_at": "Γ", "layer_band_gap_hse06_eV": 3.2, "layer_ionisation_energy_eV": 6.56, "layer_electron_affinity_eV": 3.82, "layer_magnetic_order_without_4f_moments": "none", "layer_thickness_between_outermost_nuclei_Å": 6.58, "layer_strain_when_freed_percent": {"least": -0.3, "greatest": -0.2}, "layer_spacing_in_the_crystal_Å": 8.83, "shortest_contact_between_layers_Å": 4.18}, "ground_state": {"method": "r²SCAN+rVV10", "program": "our DFT code", "energy_above_hull_meV_per_atom": 0, "magnetic_order_without_4f_moments": "none"}, "notes_on_the_results": {"notes": ["Where the edges lie is less sure than the gap, since other valleys may come close.", "In HSE06, by our DFT code, at the same positions and without spin–orbit coupling, the layer's gap is 3.20 eV, direct or nearly so. The crystal's gap in HSE06 is 2.99 eV.", "The remaining notes are on the crystal's structure and ground state.", "The ground state's band edges weren't searched for again with spin–orbit coupling, so its gap with that may be too wide."]}, "run_times": {"this_property": ["Our DFT code, r²SCAN+rVV10 single point, 5 runs (6 atoms): from 10 s to 13 s (both of those: 72 k-points) on 4 vCPUs (AMD EPYC), summing to 56 s.", "Our DFT code, r²SCAN+rVV10 relaxation in a fixed cell, 4 runs (6 atoms, 24 k-points, cell with vacuum): from 12 s (4 steps) to 21 s (5 steps) on 4 vCPUs (AMD EPYC), summing to 70 s.", "Our DFT code, r²SCAN+rVV10 single point with band energies (6 atoms, 24 k-points, bands at 56 k-points, cell with vacuum): 9 s on 16 vCPUs (AMD EPYC).", "Our DFT code, r²SCAN+rVV10 single point with band energies (6 atoms, 24 k-points, bands at 19 k-points, cell with vacuum): 12 s on 4 vCPUs (AMD EPYC).", "Our DFT code, HSE06 single point with band energies (6 atoms, 24 k-points, bands at 2 k-points, cell with vacuum): 82 s on 32 vCPUs (AMD EPYC).", "Our DFT code, HSE06 single point with band energies (6 atoms, 64 k-points, bands at 2 k-points): 59 s on 16 vCPUs (AMD EPYC).", "Together these used 71 vCPU-minutes."]}}